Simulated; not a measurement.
{"formula": "MgTi2O5", "space_group": "Cmcm", "property": "relaxed structure and ground state", "method": {"name": "PBE", "program": "dft", "in_general": "The crystal is relaxed with density functional theory in a plane-wave PAW code, using PBE, a GGA functional, with spin. DFT starts from a learned potential's guess (PET-MAD or PET-OMat) where that lies near the starting structure, and from the starting structure too where the guess goes far. A few collinear magnetic orders are tried wherever a moment survives, and the relaxation keeps the starting symmetry unless such an order lowers it. All this is at 0 K, for perfectly ordered crystals, without zero-point energy, spin–orbit coupling, a Hubbard U or long-range dispersion forces.", "caveats": ["Real samples have Mg and Ti partly exchanged. This is the fully ordered structure."]}, "values": {"volume_Å3_per_atom": 11.64, "density_g_per_cm3": 3.57, "formation_energy_eV_per_atom": -2.998, "band_gap_eV": 2.82, "least_direct_gap_eV": 2.86, "magnetic_order": "none"}, "structure": {"cell": {"a": 3.75, "b": 9.813, "c": 10.122}, "sites": [["Mg", "4c", 0, 0.1959, 0.25], ["Ti", "8f", 0, 0.1322, 0.5674], ["O", "4c", 0, 0.7843, 0.25], ["O", "8f", 0, 0.0462, 0.1127], ["O", "8f", 0, 0.314, 0.0623]], "relaxed_in": "PBE", "starting_structure": "a calculated one from the Materials Project", "before_relaxation": {"space_group": "Cmcm", "cell": {"a": 3.741, "b": 9.735, "c": 10.001}, "sites": [["Mg", "4c", 0, 0.1964, 0.25], ["Ti", "8f", 0, 0.1333, 0.5667], ["O", "4c", 0, 0.7832, 0.25], ["O", "8f", 0, 0.0469, 0.1132], ["O", "8f", 0, 0.3134, 0.0621]]}}, "notes_on_the_results": {"notes": ["Relaxed MgTi₂O₅: space group Cmcm, 16 atoms in the primitive cell, 11.64 Å³ per atom, 3.57 g/cm³", "Neighbours: Mg has 6 O (2 at 2.02, 2 at 2.07 and 2 at 2.23 Å). Ti has 6 O at 1.81 to 2.22 Å [TiO₆ octahedron, uneven bonds, angles 76 to 106°]. O1 has 2 Ti at 2.02 Å and 2 Mg at 2.07 Å. O2 has 2 Ti at 1.81 and 2.01 Å and 1 Mg at 2.02 Å. O3 has 3 Ti (2 at 1.95 and 1 at 2.22 Å, the nearest two 148° apart) and 1 Mg at 2.23 Å. The shortest Ti–Ti distance is 2.93 Å, Mg–Ti 3.13 Å and Mg–Mg 3.75 Å.", "Formation energy: −2.998 eV per atom, from hcp Mg (space group P6_3/mmc), hcp Ti (space group P6_3/mmc) and O₂ molecules.", "Magnetism: no moments survive from a start with parallel spins.", "Band gap (PBE): 2.82 eV, indirect, from Γ to the zone-boundary point k = (0, 1, 0). The least direct gap is 2.86 eV, at Γ. Here k is in the reciprocal axes of the conventional cell."]}, "run_times": {"this_calculation": ["PBE single point, 2 runs (16 atoms): 21 s (192 k-points) and 26 s (48 k-points, spin-polarised) on 4 vCPUs (Intel Xeon).", "PBE relaxation (16 atoms, 48 k-points, 7 steps): 70 s on 4 vCPUs (Intel Xeon).", "PBE single point with band energies, 2 runs (16 atoms, 48 k-points): 7 s (bands at 14 k-points) and 40 s (bands at 84 k-points) on 4 vCPUs (Intel Xeon).", "Together these used 11 vCPU-minutes."]}}